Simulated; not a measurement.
{"formula": "CuIr5S8", "space_group": "F-43m", "property": "magnetic ground state among collinear orders", "method": {"name": "r²SCAN", "program": "dft", "known_error": "On metals with no moment on V to Ni or in an f shell in our tests, it told rightly whether a magnet has a net moment or is an antiferromagnet in 4 of 7, gave moments to 7 of 18 that have no magnetic order, and made weak magnets' moments several times too large. Its competing phases and elements may have used any of our builds. Put on one zero, their energies agreed within 0.13 meV per atom in nine of ten, but about one magnetic run in fifty ended in another state."}, "notes": ["The moments are spins alone, and a site's is that within a sphere whose radius is about 0.4 of its atom's shortest bond.", "A label such as Ir1 counts that element's sites, in the structure's order.", "The values with spin–orbit coupling rest on a further run, with no atom moved and the spins started along c. All the others leave it out.", "The polarisation is averaged over about 0.1 eV.", "The magnetic orders were compared without spin–orbit coupling, which is strong on Ir, and can change which is lowest.", "r²SCAN can give a metal moments that are too large, or that the real one lacks, and can choose the wrong order."], "caution": "Some of these results are doubtful; see the notes after them.", "structure": {"cell": {"a": 9.861}, "sites": [["Cu", "4a", 0, 0, 0], ["Ir", "4c", 0.25, 0.25, 0.25], ["Ir", "16e", 0.6262, 0.6262, 0.6262], ["S", "16e", 0.3852, 0.3852, 0.3852], ["S", "16e", 0.8653, 0.8653, 0.8653]], "relaxed_in": "r²SCAN", "starting_structure": "a calculated one from the Alexandria database"}, "values": {"magnetic_order": "ferromagnetic", "kind_of_order_is_decided_in_this_method": true, "net_moment_μB_per_formula_unit": 2.0, "magnetisation_T": 0.097, "site_moments_μB": {"Ir1": 0.69, "Ir2": 0.07, "S1": 0.05, "S2": 0.03}, "spin_polarisation_at_fermi_level_percent": 94, "whole_band_gap_of_the_insulating_spin_eV": 0.28, "with_spin_orbit": {"sizes_of_spin_moments_μB": {"Ir": {"from": 0.06, "to": 0.63}}, "net_spin_moment_μB_per_formula_unit": 1.77}, "without_it_on_the_same_k_points": {"sizes_of_spin_moments_μB": {"Ir": {"from": 0.07, "to": 0.69}}, "net_spin_moment_μB_per_formula_unit": 2.0}, "list_of_orders": [{"order": "spins opposed in 1/4 of the Ir1–Ir1 pairs at 6.97 Å", "energy_meV_per_magnetic_atom": -2.8}, {"order": "parallel spins", "energy_meV_per_magnetic_atom": 0}, {"order": "spins opposed in 2/3 of the Ir1–Ir1 pairs at 6.97 Å", "energy_meV_per_magnetic_atom": 16.0}, {"order": "spins opposed in half of the Ir1–Ir1 pairs at 6.97 Å (0.5 μB on Ir)", "energy_meV_per_magnetic_atom": 22}]}, "ground_state": {"method": "r²SCAN", "program": "dft", "energy_above_hull_meV_per_atom": 77}, "notes_on_the_results": {"notes": ["By their coarse meshes of k-points, the list's energies can be several meV off.", "This is the lowest state found from nine collinear starts. The list's distances and energies, per magnetic atom, are from rougher runs with fewer k-points, on the structure relaxed from parallel spins. With the full k-points, and relaxed only where that promised a gain, the best other state of short period (spins opposed in 2/3 of the pairs at 6.97 Å) lies 15.2 meV per magnetic atom higher. An order that turns over less often, as with two layers up and two down, or unevenly, as with one spin in four, lies closer to parallel spins, at +6.3 meV per magnetic atom with the full k-points, but isn't counted as the best other state. The list leaves out the state without moments, which lies at +78. The atoms that count as magnetic here are 1/5 of the Ir.", "The Ir ions lie on a symmetry axis and, by a rough count from the net moment, may have their d level partly filled. Uniform strains that split it led to no clearly lower state, but no run started from a Jahn–Teller distortion that alternates from ion to ion. So r²SCAN could have missed a gap that needs such a distortion, or an order of the orbitals or charges.", "It is a half-metal, with its gap in the minority spin. The polarisation's average reaches an edge of that gap, so the polarisation isn't a half-metal's 100% in the other spin, and the crystal may only be near one."]}}